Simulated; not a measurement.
{"property": "capture of carriers at a defect's level", "host": "crystalline InGaZnO₄, with Ga and Zn ordered in rows", "formula": "InGaZnO4", "space_group": "P2/m", "defect": "Sn on a site of Ga next to a vacancy of Ga", "symbol": "Sn_Ga–v_Ga", "level": "(-1/-2)", "series": ["Capture at the levels of Sn_Ga–v_Ga in crystalline InGaZnO₄, with Ga and Zn ordered in rows", "Capture at the (-1/-2) level of Sn_Ga in crystalline InGaZnO₄, with Ga and Zn ordered in rows, alone and with a neighbouring defect", "Capture at the (-1/-2) level of v_Ga in crystalline InGaZnO₄, with Ga and Zn ordered in rows, alone and with a neighbouring defect"], "method": "Every value is calculated by DFT, and not measured, in our plane-wave PAW DFT code. Each is under its method's name: the screened hybrid HSE06; DD-r²SCAN, which is r²SCAN with a share of 1/ε∞ = 0.247 of unscreened exact exchange; the middle-range hybrid HISS; or plain r²SCAN, whose gap is too narrow. The cell has 168 sites, on r²SCAN's lattice, with one mean-value k-point and smooth cutoffs centred on 510 eV (HSE06 and HISS) and 540 eV (DD-r²SCAN and r²SCAN). Each charge's start came from a search of many sites, shapes and spins in r²SCAN and HSE06, on an earlier build. HSE06 relaxed those starts. To find two states that a downhill path joins, one charge's structure is then given the other charge and relaxed. Each method relaxed both states at those spins, and followed each along the line through the minima, with closed shells kept unpolarised. Lower electronic states were searched for at both minima's structures, and not at the other points. The points take a looser SCF tolerance than the default, which moved a test's energy by under 0.2 meV. Where the carrier leaves its orbital on the defect, the difference of the two curves is extended as a straight line. Levels have Kumagai and Oba's correction (Phys. Rev. B 89, 195205), and count from that method's own band edges. The ions beyond the cell are added, as a second vibration that a point charge displaces, to the relaxation energies, Huang–Rhys factors, light, barriers and cross-sections. Cross-sections follow Alkauskas, Yan and Van de Walle (Phys. Rev. B 90, 075202), on each method's anharmonic curves. All take HSE06's electron–phonon coupling with the bands within 26 meV of the edge, uncorrected for the cell's charge, and a point charge's Sommerfeld factor at HSE06's harmonic mean mass. That analysis is by our own code. There is no spin–orbit coupling, dispersion term, vibrational entropy or narrowing of the gap by vibrations.", "lab_check": {"result": "This kind missed most of the marks that were set before it was compared with measurements. Only its levels passed. The figures are HSE06's, mostly for Si, Ge and GaN, and no gate oxide or silicon nitride was checked.", "levels": "Passed in HSE06 and DD-r²SCAN, and missed in the other two. 55 of 57 were found, and missed by 0.13 eV on average (10% of the gap), and by up to 0.67. DD-r²SCAN's missed by 0.13, HISS's by 0.18 and r²SCAN's by 0.28. Differences within a host missed by 0.14 eV, which is 90% of their mean size, though those over 0.2 eV had the right sign in 93% of pairs. The only three in oxides (Ga₂O₃ and ZnO) were all about 0.4 eV too shallow (34 to 71% of their depth). HSE06's gaps of GaN and AlN are 8% too narrow, and the other hybrids' 5 to 16% too wide. Oxides' gaps may be further off.", "relaxation_energies": "Missed. 20 were too large by 0.17 eV on average (53% of the measured mean), as an offset and not a factor, and the other hybrids' were larger still. In GaN about 0.07 eV of that comes from how the measured ones are defined. Changes within a host were good to 28%, and those over 0.1 eV had the right sign in 96% of pairs. Ten phonon energies were 37% too low, largely as they leave out the ions beyond the cell.", "light": "Missed. All 16 energies were too low, by 0.45 eV on average (17%; DD-r²SCAN's missed by 12% and HISS's by 11%) and by up to 1.3 in ZnO, though changes over 0.2 eV within a host all had the right sign. Ten widths in GaN were within 11% on average, but their order was unreliable.", "cross_sections": "Missed badly. 30 of 44 got a value. The 16 that release under three times their relaxation energy were off by a median factor of 10, and by up to 10⁵. The other 14 were off by a median factor of about 6,000, and by up to 10¹⁰ or more, nearly all too low, as were all 7 at attractive centres.", "barriers": "Missed. The cross-sections' own had a value for only 11, which missed by 0.02 eV on average, or as much as their size. Of the 16 classical barriers on the curves, 8 were under 0.1 eV, and the rest were 0.12 to 2.3 eV. So a high barrier or a small cross-section here doesn't show that the real capture is slow."}, "known_error": "A random sample, of 69 levels of 25 defects, was repeated in HSE06 in a cell about twice as large, at one k-point. In gaps over 2 eV the levels moved by 0.3% of the gap on average, the relaxation energies by 1.5% of their mean and the barriers by 5% of theirs. In narrower gaps those were 1.3%, 7% and 27%, the last mostly in a few cases. Cross-sections typically moved under twofold, but at worst by over 10⁵ (in Ge). By the later, fuller set of those repeats, about one in nine distances between the minima, and one in seven Huang–Rhys factors, moved by 10% or more. Searching 26 crossings in all coordinates changed their barriers by about 20% of their mean, and lowered 5 by over 0.1 eV. In a small cell, VASP's HSE06 repeated 172 sums of the two relaxation energies to 0.3% of their mean in the wider gaps, and to 0.5% in the narrower. In one more it ended in another electronic state, and was 55% higher. A barrier that rests on an extended curve is rough. Searching 61 defects again, with three times the random moves, found a lower state at 7 of their 183 stable charges (4%).", "definitions": "Q is the mass-weighted distance along the straight line from the higher charge's minimum (x = 0) to the lower's (x = 1). A charge's relaxation energy is its energy at the other's structure above its own minimum. Its phonon energy is from the cell's curvature along Q about that minimum, and its Huang–Rhys factor counts the phonons in its relaxation. A barrier on the curves is the least classical energy at which the two states meet, with the carrier at its band's edge. Tunnelling or a crossing off the line can make a real activation energy far lower, and a repulsive centre's field adds to it. Marcus's is (released − λ)²/4λ, for the mean relaxation energy λ, where the two are within twofold. A capture is inverted if it releases more than the final charge's relaxation energy. Light's energies are vertical ones, between the level and that band's edge. They're given where they lie in the gap and both charges keep the carrier on the defect, and don't show that it glows. A width is at half height, for a Gaussian. It takes one vibration along the line for all those in the cell, and so is narrower than they would give wherever soft and stiff ones both take part. A cross-section is for direct capture by many phonons alone, into one final structure, and is the coefficient over √(3kT/m), with the density-of-states mass. It leaves out capture through excited or hydrogen-like states, other vibrations, Auger capture and light, so a real one can be far larger. The carrier is taken to be in its band, though many oxides trap holes by themselves. A host's atom between the sites, with an empty site beside it, has sometimes just swung aside by about 1 Å, with its bonds whole. A small v is a vacancy.", "notes_with_values_in_HSE06_unless_they_name_another_method": ["Some of these results are doubtful; see the notes after them."], "band_gap_eV": {"HSE06": 3.02, "DD-r²SCAN": 4.08, "HISS": 4.04, "r²SCAN": 1.79}, "level_above_valence_band_eV": {"HSE06": 1.3, "DD-r²SCAN": 1.96, "HISS": 1.85, "r²SCAN": 0.72}, "distance_between_the_minima_u½Å": {"HSE06": 3.2, "DD-r²SCAN": 3.54, "HISS": 3.68, "r²SCAN": 1.32}, "longest_move_of_an_atom_Å": {"HSE06": 0.2, "DD-r²SCAN": 0.23, "HISS": 0.23, "r²SCAN": 0.1}, "part_of_each_relaxation_energy_from_ions_beyond_the_cell_eV": 0.26, "states": [{"charge": -1, "net_spin_μB": 1, "structure_in_HSE06": "One Sn lies on a 5-fold site of Ga, with 5 O at 1.94 to 2.06 Å. A 5-fold site of Ga is empty, 3.01 Å from the Sn.", "relaxation_energy_eV": {"HSE06": 0.75, "DD-r²SCAN": 1.03, "HISS": 1.17, "r²SCAN": 0.41}, "phonon_energy_meV": {"HSE06": 23, "DD-r²SCAN": 24, "HISS": 24, "r²SCAN": 28}, "Huang_Rhys_factor": {"HSE06": 25.0, "DD-r²SCAN": 36.0, "HISS": 41.0, "r²SCAN": 8.9}}, {"charge": -2, "net_spin_μB": 0, "structure_in_HSE06": "One Sn lies on a 5-fold site of Ga, with 5 O at 1.94 to 2.06 Å. A 5-fold site of Ga is empty, 3.02 Å from the Sn.", "relaxation_energy_eV": {"HSE06": 1.18, "DD-r²SCAN": 1.35, "HISS": 1.44, "r²SCAN": 0.44}, "phonon_energy_meV": {"HSE06": 30, "DD-r²SCAN": 30, "HISS": 30, "r²SCAN": 29}, "Huang_Rhys_factor": {"HSE06": 35.0, "DD-r²SCAN": 40.0, "HISS": 43.0, "r²SCAN": 9.8}}], "electron_capture": {"reaction": "Sn_Ga–v_Ga(-1) + e⁻ → Sn_Ga–v_Ga(-2)", "centre": "repulsive", "energy_released_eV": {"HSE06": 1.72, "DD-r²SCAN": 2.12, "HISS": 2.19, "r²SCAN": 1.07}, "barrier_on_the_curves_eV": {"HSE06": 0.05}, "Marcus's_barrier_eV": {"HSE06": 0.15, "DD-r²SCAN": 0.18, "HISS": 0.15, "r²SCAN": 0.24}, "emitted_light_eV": {"HSE06": 0.53, "DD-r²SCAN": 0.78, "HISS": 0.76, "r²SCAN": 0.63}, "its_width_at_0_K_eV": {"DD-r²SCAN": 0.51, "HISS": 0.52, "r²SCAN": 0.36}, "absorbed_light_that_frees_the_carrier_eV": {"HSE06": 2.46, "DD-r²SCAN": 3.15, "HISS": 3.36, "r²SCAN": 1.47}, "direct_multiphonon_cross_section_at_300_K_cm²": {"HSE06": 8.1e-19, "DD-r²SCAN": 2.7e-19, "HISS": 3.1e-19, "r²SCAN": 4.3e-20}, "its_range_among_the_hybrids_in_decades": 0.5, "in_HSE06": {"coupling_eV_per_u½Å": 0.013, "coupling_taken_at": "Sn_Ga–v_Ga(-1)", "Sommerfeld_factor_at_300_K": 0.041, "coefficient_at_300_K_cm³_per_s": 1.9e-11, "cross_section_cm²": {"150 K": 1.5e-19, "450 K": 1.8e-18}, "its_activation_energy_near_300_K_eV": 0.06}}, "hole_capture": {"reaction": "Sn_Ga–v_Ga(-2) + h⁺ → Sn_Ga–v_Ga(-1)", "centre": "attractive", "energy_released_eV": {"HSE06": 1.3, "DD-r²SCAN": 1.96, "HISS": 1.85, "r²SCAN": 0.72}, "barrier_rests_on_an_extended_curve_in": "HSE06, DD-r²SCAN, HISS and r²SCAN", "barrier_on_the_curves_eV": {"HSE06": 0.09, "DD-r²SCAN": "0.2 to 0.4, by where the extension begins", "r²SCAN": 0.07}, "Marcus's_barrier_eV": {"HSE06": 0.03, "DD-r²SCAN": 0.12, "HISS": 0.06, "r²SCAN": 0.05}, "emitted_light_eV": {"HSE06": 0.56, "DD-r²SCAN": 0.93, "HISS": 0.68, "r²SCAN": 0.32}, "its_width_at_0_K_eV": {"DD-r²SCAN": 0.39, "HISS": 0.42}, "absorbed_light_that_frees_the_carrier_eV": {"HSE06": 2.48, "DD-r²SCAN": 3.31, "HISS": 3.29, "r²SCAN": 1.17}, "doubts_on_the_cross_section": "A value over 2.1e-14 cm² passes what s-wave scattering allows at 300 K, so it only shows that the capture is very fast.", "direct_multiphonon_cross_section_at_300_K_cm²": {"HSE06": 5.9e-14, "HISS": 9.8e-15, "r²SCAN": 2.9e-14}, "its_range_among_the_hybrids_in_decades": 0.8, "in_HSE06": {"coupling_eV_per_u½Å": 0.018, "coupling_taken_at": "Sn_Ga–v_Ga(-1)", "Sommerfeld_factor_at_300_K": 35.0, "coefficient_at_300_K_cm³_per_s": 4.8e-07, "cross_section_cm²": {"150 K": 7.1e-14, "450 K": 6e-14}, "its_activation_energy_near_300_K_eV": 0.0}}, "agreement_between_methods": {"the_level_lies": {"in the gap's lower half": "HSE06, DD-r²SCAN, HISS and r²SCAN"}, "the_lower_barrier_on_the_curves_is": {"neither, within 0.05 eV or both too high": "HSE06", "the electron's": "HISS", "the hole's": "r²SCAN"}, "the_electron's_capture_is": {"inverted": "HSE06, DD-r²SCAN, HISS and r²SCAN"}, "the_hole's_capture_is": {"inverted": "HSE06, DD-r²SCAN, HISS and r²SCAN"}, "range_of_λ_among_the_hybrids_as_percent_of_its_mean": 29}, "atoms_in_HSE06": {"orbital_that_takes_the_carrier": "By Löwdin's projections at x = 0.5 and one k-point, which can make like atoms differ, it has 63% on O7 (mostly p) and 9% on O9 (mostly p), and 3% on the half of the atoms that is furthest from the defect.", "bonds_and_near_distances_that_change_most_Å_from_-1_to_-2": ["Zn1–O7 2.302 → 2.004", "O7–O6 3.170 → 3.334", "Zn1–O11 1.979 → 2.102", "Ga2–O9 2.208 → 2.327", "O7–Zn2 1.995 → 1.887", "O1–O6 4.636 → 4.739", "O7–Ga2 1.884 → 1.791", "O2–O7 3.675 → 3.756", "Ga1–O9 1.883 → 1.818"], "shortest_distances_between_a_vacancy's_neighbours_Å": ["O–O 3.05 → 3.11 (2.72 in the perfect crystal)", "O–O 3.05 → 3.11 (2.72 in the perfect crystal)", "O–O 3.06 → 3.11 (2.61 in the perfect crystal)", "O–O 3.17 → 3.33 (2.85 in the perfect crystal)", "O–O 3.35 → 3.35 (2.91 in the perfect crystal)", "O–O 3.34 → 3.36 (2.85 in the perfect crystal)"], "columns": "atom | place at x = 0, in Å from the defect's middle | move to x = 1, in Å | moments at x = 0 and 1, in μB | Bader charges likewise", "nearest_atoms": ["Sn1 | -0.82 -0.46 1.18 | -0.01 -0.01 0.01 | 0.00 0.00 | 2.52 2.52", "O1 | 0.87 0.48 1.34 | -0.03 0.01 0.10 | 0.01 0.00 | -1.30 -1.31", "O2 | -1.06 -0.61 -0.78 | 0.00 0.00 0.01 | 0.00 0.00 | -1.29 -1.29", "O3 | -2.53 0.60 1.18 | 0.00 0.00 0.00 | 0.00 0.00 | -1.34 -1.34", "O4 | -0.74 -2.48 1.16 | -0.01 -0.01 0.00 | 0.00 0.00 | -1.34 -1.34", "O5 | -0.90 -0.52 3.24 | -0.03 -0.03 0.00 | 0.00 0.00 | -1.33 -1.33", "O6 | 0.86 0.45 -3.30 | -0.03 0.02 -0.01 | 0.02 0.00 | -1.26 -1.26", "O7 | 2.61 -0.66 -0.90 | 0.08 -0.01 0.11 | 0.77 0.00 | -0.80 -1.31", "O8 | 0.76 2.66 -0.79 | 0.00 0.01 0.02 | 0.00 0.00 | -1.31 -1.31", "Zn1 | 2.54 -0.46 1.39 | 0.00 -0.03 -0.19 | 0.03 0.00 | 1.37 1.37", "Zn2 | 4.18 0.52 -1.26 | -0.07 -0.04 0.00 | 0.01 0.00 | 1.36 1.35", "Ga1 | 0.89 -3.38 1.30 | -0.02 -0.04 0.03 | 0.00 0.00 | 1.99 1.99", "Ga2 | 2.47 -2.50 -1.24 | 0.02 0.11 0.04 | 0.01 0.00 | 1.98 1.97", "O9 | 2.46 -2.39 0.96 | -0.02 -0.11 0.16 | 0.08 0.00 | -1.30 -1.35", "O10 | -0.94 3.35 1.18 | -0.01 0.01 -0.01 | 0.00 0.00 | -1.35 -1.35", "O11 | 2.58 -0.48 3.37 | 0.02 -0.01 -0.07 | 0.00 0.00 | -1.31 -1.30"]}, "curves_in_HSE06": {"columns": "x | Q in u½Å | the cell's energy in eV above its own minimum, of Sn_Ga–v_Ga(-1) | of Sn_Ga–v_Ga(-2). Brackets mark a point that the curve leaves out, as one charge's electrons are changing their state there or before it, and a dash one that wasn't obtained.", "points": ["-1.93 | -6.19 | 2.607 | (6.295)", "-1.43 | -4.58 | 1.406 | 4.602", "-0.95 | -3.03 | 0.606 | 3.122", "-0.48 | -1.52 | 0.150 | 1.888", "0.00 | 0.00 | 0.000 | 0.920", "0.25 | 0.80 | 0.039 | 0.535", "0.50 | 1.60 | 0.152 | 0.246", "0.75 | 2.40 | 0.322 | 0.064", "1.00 | 3.20 | (0.486) | 0.000", "1.37 | 4.40 | (0.715) | 0.160", "1.71 | 5.49 | – | 0.628", "2.04 | 6.53 | – | 1.435", "2.35 | 7.53 | – | 2.646"]}, "host_crystal": {"primitive_cell_Å": ["6.6346 0.0248 0.0275", "-1.6479 2.8543 0.0000", "1.6985 0.9806 8.6074"], "supercell_matrix": [[-2, -3, 1], [0, 3, -1], [-1, -3, -1]], "nearest_image_Å": 13.2, "means_over_directions_in_r²SCAN": {"optical_permittivity": 4.05, "static_permittivity": 11.9, "mean_longitudinal_optical_phonon_meV": 70}, "masses_of_one_band_and_valley_in_HSE06": {"electron": {"density_of_states": 0.25, "harmonic_mean": 0.25}, "hole": {"density_of_states": 2.1, "harmonic_mean": 1.7}}}, "notes_on_the_results": {"notes_with_values_in_HSE06_unless_they_name_another_method": ["Sn_Ga–v_Ga(-1) is never the lowest charge (a negative U), by at least 0.01 eV: +1 and -2 are equal at 1.31 eV from the valence band's edge.", "In HSE06 the carrier changes its orbital on the defect between the minima. The curves keep to one orbital, so barriers beyond that change are less sure."]}, "run_times": ["HSE06 relaxation and search for lower electronic states in our DFT code, 3 runs (167 atoms): 22 to 62 s each on one H100.", "HSE06 in our DFT code: both charges' relaxations, the points of both curves, and the searches for lower electronic states (167 atoms): 237 s on one H100.", "HSE06 relaxation of the perfect supercell, and band edges in the primitive cell, in our DFT code (168 atoms): 20 s on one H200.", "HSE06 electron–phonon couplings with the band edges in our DFT code (167 atoms): 175 s on one H100.", "DD-r²SCAN in our DFT code: both charges' relaxations, the points of both curves, and the searches for lower electronic states (167 atoms): 344 s on one H100.", "DD-r²SCAN relaxation of the perfect supercell, and band edges in the primitive cell, in our DFT code (168 atoms): 27 s on one H200.", "HISS in our DFT code: both charges' relaxations, the points of both curves, and the searches for lower electronic states (167 atoms): 341 s on one H100.", "HISS relaxation of the perfect supercell, and band edges in the primitive cell, in our DFT code (168 atoms): 41 s on one H200.", "r²SCAN in our DFT code: both charges' relaxations, the points of both curves, and the searches for lower electronic states (167 atoms): 1,113 s on 32 vCPUs (Intel Xeon 6975P-C).", "r²SCAN relaxation of the perfect supercell, and band edges in the primitive cell, in our DFT code (168 atoms): 18 s on 32 vCPUs (AMD EPYC)."]}